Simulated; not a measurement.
{"formula": "Y5InSn2", "space_group": "I4/mcm", "property": "Mössbauer parameters", "of": {"nucleus": "119Sn"}, "method": {"name": "r²SCAN", "program": "dft", "known_error": "In our tests its isomer shifts missed 27 measured ones by 0.12 mm/s on average, and its splittings were typically a quarter off, and too large for tin(II)."}, "notes": ["The parameters are for atoms at rest. Velocities are for the γ ray of 23.87 keV. The splitting has the sign of eQVzz, for the excited level's tabulated quadrupole moment Q of −132 mb (Stone, IAEA, INDC(NDS)-0833, 2021).", "The isomer shift is against CaSnO₃ or SnO₂, from the density at the nucleus by a straight line that is fitted to the measured shifts of 27 sites. How well it ranks similar crystals hasn't been tested.", "Spin–orbit coupling is left out, which can move the gradients at and beside In and Sn. In our tests it moved some heavy elements' by next to nothing, and Bi's in Bi₂Se₃ by over half."], "values": {"sites": {"Sn": {"isomer_shift_mm_per_s": 1.82, "quadrupole_splitting_mm_per_s": -0.84, "Vzz_1e21_V_per_m2": 9.43, "asymmetry": 0.69, "Vzz_axis": "at right angles to c (towards a neighbouring Sn)"}}}, "structure": {"cell": {"a": 8.131, "c": 14.049}, "sites": [["Y", "4c", 0, 0, 0], ["Y", "16l", 0.1603, 0.6603, 0.1475], ["In", "4a", 0, 0, 0.25], ["Sn", "8h", 0.3586, 0.8586, 0]], "relaxed_in": "r²SCAN", "starting_structure": "a guess, made by putting other elements into a known structure and scaling its cell"}, "ground_state": {"method": "r²SCAN", "program": "dft", "energy_above_hull_meV_per_atom": 62, "magnetic_order": "none"}, "notes_on_the_results": {"notes": ["By Löwdin's projections, Sn's valence shell holds 1.34 s and 3.25 p electrons, of which the p orbital along the axis of Vzz holds 0.97 electrons, and the two across it 1.14 each on average. These counts move charge from anions to cations, so they compare only between sites with like neighbours, and to about 0.03 electron. In our tests an imbalance of under 0.2 electron followed the gradient poorly. In a few test crystals an s electron was worth about +3.6 mm/s of shift, and a p electron −0.4."]}, "run_times": {"this_property": ["r²SCAN single point with electric field gradients (16 atoms, 432 k-points): 12 s on 16 vCPUs (AMD EPYC).", "r²SCAN single point with electric field gradients (16 atoms, 200 k-points): 56 s on 4 vCPUs (Intel Xeon).", "r²SCAN single point (16 atoms, 200 k-points): 73 s on 4 vCPUs (Intel Xeon).", "Together these used 12 vCPU-minutes."]}}